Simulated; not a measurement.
{"formula": "Ba2MgSi2O7", "space_group": "P-42_1m", "property": "point defect", "of": {"defect": "F on O's site", "site": ["O", "4e", 0.3593, 0.8593, 0.7487]}, "method": {"name": "r²SCAN supercell at one k-point, searched from several starting structures in PBEsol, corrected for its size, and set against HSE06's band edges", "program": "VASP 6.6.1, with our DFT code for the band edges and the permittivity, and pydefect 0.10.1 for the correction", "known_error": "Twenty donors' levels were 0.15 eV from measured ones on average, but the seven deeper than 0.1 eV were 0.4 off and the worst 1.4; formation energies were 0.5 eV off for Schottky and Frenkel pairs, nearly all in halides, and a like calculation of neutral oxygen vacancies was 0.8 eV off."}, "notes": ["The remaining notes are on the crystal's structure and ground state.", "The gap in r²SCAN is typically 20 to 30% too narrow, by our tests."], "values": {"host_band_gap_eV": 6.27, "stable_charges": [1, -1], "transition_levels": [{"charges": "+1/-1", "above_valence_band_eV": 4.75, "below_conduction_band_eV": 1.52}], "formation_energy_with_fermi_level_at_valence_band_top_eV": {"+1": -3.11, "-1": 6.38}, "formation_energy_with_fermi_level_in_mid_gap_eV": 0.02, "growth_for_these_energies": {"favours_the_defect": "most", "chemical_potentials_from_elements_at_0_K_eV": {"F": -5.04, "O": -4.59}, "in_equilibrium_with": ["elemental Si", "solid BaF₂ from the Materials Project", "solid BaSi₂O₅ from the Materials Project", "solid Mg₅Si₂O₈F₂ from the Materials Project"]}}, "structure": {"cell": {"a": 8.214, "c": 5.424}, "sites": [["Ba", "4e", 0.1648, 0.6648, 0.4899], ["Mg", "2a", 0, 0, 0], ["Si", "4e", 0.3629, 0.8629, 0.0448], ["O", "2c", 0, 0.5, 0.8616], ["O", "4e", 0.3593, 0.8593, 0.7487], ["O", "8f", 0.0778, 0.1944, 0.8226]], "relaxed_in": "r²SCAN", "starting_structure": "a calculated one from the Materials Project"}, "ground_state": {"method": "r²SCAN", "program": "our DFT code", "energy_above_hull_meV_per_atom": 0, "magnetic_order": "none"}, "notes_on_the_results": {"notes": ["Charges from +1 to −1 were calculated, in a supercell of 48 atoms whose images lie 9.8 Å apart. There, at one mean-value k-point, away from Γ, VASP relaxed 13 defect structures with PBEsol, and then, with r²SCAN, the best at each charge that the defect held. A relaxation stops, often at its first step in the second functional, once it is predicted to gain under 4 meV more in the first or 8 meV in the second, and that gain is counted. One that runs out of steps may have up to 50 meV left. The size correction (after Kumagai and Oba) uses a static permittivity of 7.4 to 8.0 by axis. Of three sites it is on the one that is lowest at a charge of +1, by 0.24 and 1.20 eV in PBEsol. Its other charges were started only there, and on another site its levels may differ.", "Aligned by the mean electrostatic potential, HSE06's valence-band top lies 0.81 eV below r²SCAN's, and its conduction-band bottom 0.29 eV above r²SCAN's, whose gap is 5.17 eV with the supercell's settings. Unless it is said below, a deep level stays put while those edges move, so its depth changes by that edge's shift.", "The level (+1/−1) takes more than one electron at once (negative U), and there the charge 0 lies 1.12 eV higher.", "At a charge of +1, it has 1 Si at 1.66 Å, where O had 1 Si at 1.61 Å. At a charge of −1, it has 2 Mg at 2.15 to 2.96 Å, 2 O at 2.54 Å and 4 Ba at 2.82 to 3.08 Å, where O had 1 Si at 1.61 Å and 2 Ba at 2.66 to 2.83 Å (of which 1 Si is now 3.99 Å away), and lies 3.3 Å off the site.", "With the Fermi level at the valence-band top, the formation energy is 2.75 eV at a charge of 0. By these runs that charge is never stable.", "F₂ and O₂ are taken as no richer than at 1000 K and 1 bar, and all else is at 0 K. With the Fermi level less than 3.11 eV above the valence-band top its energy is below zero, so it would form until it had pushed the Fermi level back.", "At a charge of −1 it has moved so far that it is really an interstitial beside a vacancy. Only the nearest neighbours are listed, so longer bonds may be left out. HSE06 often makes so wide a gap too narrow, by a few tenths of an eV or, in the widest, by over 2 eV, so levels may lie further from one edge or both than is given, and one just inside the true gap may be missed. The edges' error also passes into the formation energies of charged states, and of those with a shallow or localised carrier."]}, "run_times": {"this_property": ["Our DFT code, r²SCAN single point (24 atoms, 24 k-points): 11 s on 4 vCPUs (AMD EPYC).", "Our DFT code, HSE06 single point with band energies (24 atoms, 16 k-points, bands at 1 k-point): 58 s on 16 vCPUs (AMD EPYC).", "Our DFT code, r²SCAN single point with band energies (24 atoms, 54 k-points, bands at 4 k-points): 17 s on 4 vCPUs (AMD EPYC).", "Our DFT code, r²SCAN DFPT Γ-point phonons, permittivity and Born charges with their ground state (24 atoms, 24 k-points, further k-points of its own for the field's response): 50 s on 16 vCPUs (AMD EPYC).", "pydefect, finite-size charge corrections, 13 runs: 2 to 3 s each on 4 vCPUs (AMD EPYC), summing to 28 s.", "Its runs, timed or not, include those on the perfect crystal, and any on an element, but not those behind its hull of competing phases."]}}